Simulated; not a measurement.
{"formula": "K3MgPu2O9", "space_group": "Cm", "property": "electric field gradients and quadrupole couplings", "method": {"name": "r²SCAN+U (U = 1 eV on Pu)", "program": "dft", "known_error": "In our tests on 74 crystals, none a known magnet or with a U, 83 quadrupole couplings lay typically 10% from the measured ones, but small ones can be far off, and in four salts with nearly degenerate d orbitals Fe's Mössbauer splittings were mostly 1.6 to 3 times too large."}, "notes": ["The gradients are for atoms at rest. Vzz is the tensor's principal value of largest size. A coupling is the size of eQVzz/h, for the isotope's tabulated quadrupole moment Q (Stone, IAEA, INDC(NDS)-0833, 2021). A site's number counts its element's sites in the structure's order.", "Spin–orbit coupling is left out, which can move the gradients at and beside Pu. In our tests it moved some heavy elements' by next to nothing, and Bi's in Bi₂Se₃ by over half.", "The gradients are those of the magnetic state, whose order, uneven filling of the orbitals or slight distortion can give a site a gradient or an asymmetry that the structure's symmetry forbids. Where it makes a site's atoms differ, the largest is given. An NQR line leaves out the hyperfine field of that order, which would split it.", "The remaining notes are on the crystal's structure and ground state.", "With spin–orbit coupling a gap in r²SCAN+U is usually too narrow, so it needn't be nearer the real one than the gap without.", "r²SCAN+U can choose the wrong magnetic order, or give one to a crystal that really has none.", "With a U, an order of the f orbitals can distort a crystal far more than it really does."], "caution": "Some of these results are doubtful; see the notes after them.", "structure": {"cell": {"a": 10.157, "b": 5.829, "c": 7.186, "beta": 90.15}, "sites": [["K", "2a", 0, 0, 0], ["K", "2a", 0.3318, 0, 0.3181], ["K", "2a", 0.6656, 0, 0.658], ["Mg", "2a", 0.6663, 0, 0.163], ["Pu", "2a", 0.3324, 0, 0.8341], ["Pu", "2a", 0.9982, 0, 0.4808], ["O", "2a", 0.1726, 0, 0.6656], ["O", "2a", 0.4908, 0, 0.9872], ["O", "2a", 0.8353, 0, 0.3308], ["O", "4b", 0.0811, 0.2427, 0.3288], ["O", "4b", 0.2523, 0.2411, 0.9866], ["O", "4b", 0.4155, 0.2472, 0.6642]], "relaxed_in": "r²SCAN+U (U = 1 eV on Pu)", "starting_structure": "a calculated one from the Alexandria database"}, "values": {"sites": {"K1": {"Vzz_1e21_V_per_m2": 0.27, "asymmetry": 0.07, "isotope": "39K", "quadrupole_coupling_size_MHz": 0.392, "highest_NQR_line_MHz": 0.196}, "K2": {"Vzz_1e21_V_per_m2": 0.34, "asymmetry": 0.36, "isotope": "39K", "quadrupole_coupling_size_MHz": 0.501, "highest_NQR_line_MHz": 0.256}, "K3": {"Vzz_1e21_V_per_m2": -0.54, "asymmetry": 0.18, "isotope": "39K", "quadrupole_coupling_size_MHz": 0.784, "highest_NQR_line_MHz": 0.394}, "Mg": {"Vzz_1e21_V_per_m2": 0.148, "asymmetry": 0.63, "Vzz_axis": "at 30° to its shortest bond (to O)", "isotope": "25Mg", "quadrupole_coupling_size_MHz": 0.711, "highest_NQR_line_MHz": 0.2}, "Pu1": {"Vzz_1e21_V_per_m2": null}, "Pu2": {"Vzz_1e21_V_per_m2": null}, "O1": {"Vzz_1e21_V_per_m2": 7.52, "asymmetry": 0.1, "isotope": "17O", "quadrupole_coupling_size_MHz": 4.65, "highest_NQR_line_MHz": 1.39}, "O2": {"Vzz_1e21_V_per_m2": 5.41, "asymmetry": 0.04, "isotope": "17O", "quadrupole_coupling_size_MHz": 3.35, "highest_NQR_line_MHz": 1.01}, "O3": {"Vzz_1e21_V_per_m2": 3.11, "asymmetry": 0.45, "isotope": "17O", "quadrupole_coupling_size_MHz": 1.92, "highest_NQR_line_MHz": 0.556}, "O4": {"Vzz_1e21_V_per_m2": 3.95, "asymmetry": 0.84, "isotope": "17O", "quadrupole_coupling_size_MHz": 2.45, "highest_NQR_line_MHz": 0.664}, "O5": {"Vzz_1e21_V_per_m2": 5.0, "asymmetry": 0.08, "isotope": "17O", "quadrupole_coupling_size_MHz": 3.09, "highest_NQR_line_MHz": 0.927}, "O6": {"Vzz_1e21_V_per_m2": 7.44, "asymmetry": 0.17, "isotope": "17O", "quadrupole_coupling_size_MHz": 4.61, "highest_NQR_line_MHz": 1.37}}}, "ground_state": {"method": "r²SCAN+U", "program": "dft", "energy_above_hull_meV_per_atom": 77, "magnetic_order": "ferrimagnetic", "kind_of_order_is_decided_in_this_method": false}, "notes_on_the_results": {"notes": ["In 10²¹ V/m², Vzz comes out as +6.64 (asymmetry 0.98) at Pu1 and −7.95 (asymmetry 0.86) at Pu2. That isn't given as a value, since the f shell may be partly filled, and this calculation can't be relied on for which of its orbitals are filled.", "Where the asymmetry is near 1, Vzz's sign and axis say little.", "The remaining notes are on the crystal's structure and ground state.", "The crystal's structure is within 0.1 Å of space group P-3m1.", "The crystal's relaxation began in space group P-3m1 with 15 atoms in the primitive cell, and didn't keep that symmetry.", "The ground state's moments on plutonium are the spins alone, without the orbital moments that spin–orbit coupling brings. The real moments on plutonium, and their order, may be quite different, or they may vanish.", "The magnetic order is undecided, since the lowest states are too close to rank with confidence.", "The electrons with a U may settle in several states, and this is the lowest that a search found in this cell."]}, "run_times": {"this_property": ["r²SCAN+U single point with electric field gradients (15 atoms, 240 k-points, spin-polarised): 66 s on 16 vCPUs (Intel Xeon)."]}}